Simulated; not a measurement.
{"formula": "Sr2IrGe2", "space_group": "C2/m", "property": "optical response and colour of a metal", "method": {"name": "r²SCAN", "program": "dft", "known_error": "In our tests on 21 metals, its reflectance near 633 nm missed the measured one by 4 percentage points in the median, but by 19 to 28 in copper, TiN and AuAl₂, and in an earlier test by 38 in VN."}, "notes": ["The spectrum is that of independent particles, without local fields or spin–orbit coupling. The free electrons' damping isn't calculated, but taken as 0.1 eV. The transitions between bands are smeared by 0.1 eV, and their lifetimes, which would smooth peaks and dips, are left out.", "A reflectance is a flat surface's at normal incidence, and the colour is that of its mirror reflection in daylight. They and ε are means over polarisations. The film is free-standing and has that mean ε, and the sunlight is AM1.5G. The sphere is far smaller than the wavelength, and a value for a range is a mean over photon energy.", "The lowest plasmon is taken as the first energy at which ε₁ rises through zero with an ε₂ under 2, or under 5 if that zero is sharp. The strongest peak of energy loss can lie far higher. Over 8 eV ε₁ often grazes zero, so the plasmon can be many eV wide, and another zero could have counted. Its energy hasn't been tested against measurement."], "structure": {"cell": {"a": 11.689, "b": 4.448, "c": 10.921, "beta": 118.63}, "sites": [["Sr", "4i", 0.0034, 0, 0.1658], ["Sr", "4i", 0.1857, 0, 0.6059], ["Ir", "4i", 0.2843, 0, 0.1581], ["Ge", "4i", 0.3091, 0, 0.9341], ["Ge", "4i", 0.4973, 0, 0.6234]], "relaxed_in": "r²SCAN", "starting_structure": "a calculated one from the Alexandria database"}, "values": {"unscreened_plasma_energy_of_free_electrons_eV": 2.82, "least_unscreened_plasma_energy_over_polarisations_eV": 1.7, "polarisation_of_plasmon_and_onset": "in the direction in which the crystal conducts best", "lowest_plasmon_eV": 12.94, "interband_onset_eV": null, "reflectance_percent": {"450 nm": 40, "550 nm": 45, "633 nm": 42, "650 nm": 43}, "permittivity_at_633_nm": {"ε1": 3.1, "ε2": 11}, "interband_ε2": {"0.5 eV": 51, "0.75 eV": 25, "1 eV": 14, "1.25 eV": 13, "1.5 eV": 14, "2 eV": 11, "3 eV": 9.1, "5 eV": 6.7}, "colour_CIELAB": {"L*": 72, "a*": -2, "b*": 3, "C*": 4}, "sunlight_absorbed_by_an_opaque_piece_percent": 52, "daylight_through_a_10_nm_film_percent": 36, "width_of_hyperbolic_range_eV": 0.0, "absorption_of_a_small_sphere_in_water_um2_per_um3": {"400 to 700 nm": 20, "700 to 1350 nm": 7.7}, "mean_interband_ε2_from_800_to_2500_nm": 21}, "ground_state": {"method": "r²SCAN", "program": "dft", "energy_above_hull_meV_per_atom": 49, "magnetic_order": "none"}, "notes_on_the_results": {"notes": ["The free electrons' plasma energy is 2.82 eV (4.2 along b, 1.9 at 48° from c and 1.7 at 20° from a). The plasmon is given for light polarised in the direction in which the crystal conducts best. That polarisation's ε₁ first rises through zero at 2.74 eV, but with an ε₂ of 6.7 that is too damped to count as a plasmon. The lowest zero that is sharp, or has little loss, is the plasmon at 12.94 eV.", "For light polarised in the direction in which the crystal conducts best, the ε₂ of the transitions between bands is already over 1 at 0.3 eV, the lowest energy that is looked at, so no onset is given. A clear window, in which it stays under 1 just above the plasmon, is looked for only where the plasmon lies under 5 eV.", "At 633 nm, by axis, ε is −1.1 + 9.3i along b, 0.84 + 14i at 59° from a and 9.7 + 11i at 30° from c. Depending on the polarisation, the reflectance runs from 37 to 46%, a contrast of 9 points.", "The absorption of a small sphere of it in water has no strong, clear peak between 0.5 and 5 eV, but rises to 54 μm² per μm³ by 5 eV. The sphere's plasmon needs ε₁ near −3.5 and a small ε₂.", "From 0.3 eV, the lowest energy that is looked at, to 4.30 eV, ε₁ is negative for one polarisation and positive for another, and that is the widest of several such stretches. But to count as hyperbolic it has to be larger in size than ε₂ in both, and no such range is 0.05 eV wide. Within that stretch it comes nearest at 1.16 eV, where ε is −15 + 13i along b and 10 + 11i at 22° from c."]}, "run_times": {"this_property": ["r²SCAN single point with independent-particle optics (10 atoms, 288 k-points, 144-point k-mesh for the optics, 167 bands, k·p interpolation between the k-points): 57 s on 16 vCPUs (AMD EPYC)."]}}